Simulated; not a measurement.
{"series": "Ions by the loss of NEt2 from Zr(NEt2)ₙ, in the gas", "what_changes": "the number of NEt2 ligands, n", "about": "These values are gathered from the members' own records, and the series may have further members that aren't given here. A pair of members is compared in the methods that have both. The methods disagree on it if two put it in opposite orders, each by more than any stated margin, and it's otherwise too close to tell if one is within that margin. Signs are counted likewise. A percentage is null where the mean size is within the margin. Agreement between methods doesn't show that they're right.", "quantities": [{"quantity": "the threshold at 0 K of dissociative attachment, with the electron on what is lost, in eV", "methods_and_checks": ["A threshold is the least energy that an electron has to bring for the parts at rest, with no barrier or resonance calculated, and a negative one means that the step gives out energy. Single points in PySCF, in a triple-zeta basis with diffuse functions (quadruple zeta for CCSD(T)), on ωB97X-D3(BJ) structures, with a shared spin–orbit shift and, unless the value is vertical, zero-point energy. A member may never have been made. Each ion has the lowest form that any start reached. Other isomers weren't searched for, and may lie lower. Thresholds of attachment aren't checked against measurements."], "members": [{"member": "e⁻ + Zr(NEt2) → Zr + NEt2⁻", "note": "The methods disagree on the spin of Zr(NEt2): the quartet is lower in PBE0-D3(BJ) and r²SCAN-D4, by up to 0.11 eV. The relaxed Zr(NEt2) is taken as the doublet in every method. One determinant may give only part of the spin–orbit lowering of the free Zr, so thresholds that produce it may be too high.", "ωB97M-V": 2.71, "PBE0-D3(BJ)": 2.88, "r²SCAN-D4": 2.76, "B2GP-PLYP-D3(BJ)": 2.84, "CCSD(T)": 2.87}, {"member": "e⁻ + Zr(NEt2)2 → Zr(NEt2) + NEt2⁻", "note": "The methods disagree on the spin of Zr(NEt2)2: the triplet is lower in r²SCAN-D4, by up to 0.04 eV. The relaxed Zr(NEt2)2 is taken as the singlet in every method. The methods disagree on the spin of Zr(NEt2): the quartet is lower in PBE0-D3(BJ) and r²SCAN-D4, by up to 0.11 eV. The relaxed Zr(NEt2) is taken as the doublet in every method. Its own record has more doubts.", "ωB97M-V": 3.12, "PBE0-D3(BJ)": 3.3, "r²SCAN-D4": 3.24, "B2GP-PLYP-D3(BJ)": 3.24}, {"member": "e⁻ + Zr(NEt2)4 → Zr(NEt2)3 + NEt2⁻", "ωB97M-V": 3.18, "PBE0-D3(BJ)": 3.06, "r²SCAN-D4": 2.86, "B2GP-PLYP-D3(BJ)": 3.25}], "agreement": {"margin": 0.05, "all methods": {"on_each_member's_sign": {"agree": 3, "disagree": 0}, "on_each_pair's_order": {"agree": 2, "disagree": 1}}, "PBE0-D3(BJ) against ωB97M-V": {"on_each_member's_sign": {"agree": 3, "disagree": 0}, "on_each_pair's_order": {"agree": 2, "disagree": 1}, "mean_difference": 0.0767, "mean_absolute_difference_as_percent_of_the_mean_size": 5.2, "mean_absolute_difference_in_changes_between_members_as_percent_of_their_mean_size": 63.8}, "r²SCAN-D4 against ωB97M-V": {"on_each_member's_sign": {"agree": 3, "disagree": 0}, "on_each_pair's_order": {"agree": 2, "disagree": 1}, "mean_difference": -0.05, "mean_absolute_difference_as_percent_of_the_mean_size": 5.4, "mean_absolute_difference_in_changes_between_members_as_percent_of_their_mean_size": 93.6}, "B2GP-PLYP-D3(BJ) against ωB97M-V": {"on_each_member's_sign": {"agree": 3, "disagree": 0}, "on_each_pair's_order": {"agree": 2, "disagree": 0, "too_close_to_tell": 1}, "mean_difference": 0.107, "mean_absolute_difference_as_percent_of_the_mean_size": 3.6, "mean_absolute_difference_in_changes_between_members_as_percent_of_their_mean_size": 12.8}}}, {"quantity": "the threshold at 0 K of dissociative ionisation, in eV", "methods_and_checks": ["A threshold is the least energy that an electron has to bring for the parts at rest, with no barrier or resonance calculated, and a negative one means that the step gives out energy. Single points in PySCF, in a triple-zeta basis with diffuse functions (quadruple zeta for CCSD(T)), on ωB97X-D3(BJ) structures, with a shared spin–orbit shift and, unless the value is vertical, zero-point energy. A member may never have been made. Each ion has the lowest form that any start reached. Other isomers weren't searched for, and may lie lower. The check that follows covers only the members that are marked as within it. On 16 measured thresholds of dissociative ionisation (of halomethanes, three hydrides and three carbonyls), ωB97M-V is off by a mean of 0.25 eV (2.1%), which passes the limit of 3% that was set beforehand, as do its trends."], "members": [{"member": "e⁻ + Zr(NEt2) → Zr⁺ + NEt2 + 2 e⁻", "note": "The methods disagree on the spin of Zr(NEt2): the quartet is lower in PBE0-D3(BJ) and r²SCAN-D4, by up to 0.11 eV. The relaxed Zr(NEt2) is taken as the doublet in every method. One determinant may give only part of the spin–orbit lowering of the free Zr⁺, so thresholds that produce it may be too high.", "ωB97M-V": 9.93, "PBE0-D3(BJ)": 9.78, "r²SCAN-D4": 9.72, "B2GP-PLYP-D3(BJ)": 10.03, "CCSD(T)": 10.23}, {"member": "e⁻ + Zr(NEt2)2 → Zr(NEt2)⁺ (rearranged) + NEt2 + 2 e⁻", "note": "Zr(NEt2)⁺ has 1 new Zr–C contact at a bonding distance (2.59 Å) and 1 new Zr–H contact at a bonding distance (2.26 Å). So this value isn't comparable with an intact ion's. The methods disagree on the spin of Zr(NEt2)2: the triplet is lower in r²SCAN-D4, by up to 0.04 eV. The relaxed Zr(NEt2)2 is taken as the singlet in every method. In ωB97M-V, Zr(NEt2)2 is a mixture of spins (⟨S²⟩ is 0.55, against 0.00 for a pure singlet), and no energy is corrected for that.", "ωB97M-V": 9.35, "PBE0-D3(BJ)": 9.17, "r²SCAN-D4": 9.12, "B2GP-PLYP-D3(BJ)": 9.36}], "agreement": {"margin": 0.05, "all methods": {"on_each_member's_sign": {"agree": 2, "disagree": 0}, "on_each_pair's_order": {"agree": 1, "disagree": 0}}, "PBE0-D3(BJ) against ωB97M-V": {"on_each_member's_sign": {"agree": 2, "disagree": 0}, "on_each_pair's_order": {"agree": 1, "disagree": 0}, "mean_difference": -0.165, "mean_absolute_difference_as_percent_of_the_mean_size": 1.7, "mean_absolute_difference_in_changes_between_members_as_percent_of_their_mean_size": 5.2}, "r²SCAN-D4 against ωB97M-V": {"on_each_member's_sign": {"agree": 2, "disagree": 0}, "on_each_pair's_order": {"agree": 1, "disagree": 0}, "mean_difference": -0.22, "mean_absolute_difference_as_percent_of_the_mean_size": 2.3, "mean_absolute_difference_in_changes_between_members_as_percent_of_their_mean_size": 3.4}, "B2GP-PLYP-D3(BJ) against ωB97M-V": {"on_each_member's_sign": {"agree": 2, "disagree": 0}, "on_each_pair's_order": {"agree": 1, "disagree": 0}, "mean_difference": 0.055, "mean_absolute_difference_as_percent_of_the_mean_size": 0.6, "mean_absolute_difference_in_changes_between_members_as_percent_of_their_mean_size": 15.5}}}, {"quantity": "the threshold at 0 K of dissociative attachment, with the electron on what remains, in eV", "methods_and_checks": ["A threshold is the least energy that an electron has to bring for the parts at rest, with no barrier or resonance calculated, and a negative one means that the step gives out energy. Single points in PySCF, in a triple-zeta basis with diffuse functions (quadruple zeta for CCSD(T)), on ωB97X-D3(BJ) structures, with a shared spin–orbit shift and, unless the value is vertical, zero-point energy. A member may never have been made. Each ion has the lowest form that any start reached. Other isomers weren't searched for, and may lie lower. Thresholds of attachment aren't checked against measurements."], "members": [{"member": "e⁻ + Zr(NEt2) → Zr⁻ + NEt2", "note": "The methods disagree on the spin of Zr(NEt2): the quartet is lower in PBE0-D3(BJ) and r²SCAN-D4, by up to 0.11 eV. The relaxed Zr(NEt2) is taken as the doublet in every method. One determinant may give only part of the spin–orbit lowering of the free Zr⁻, so thresholds that produce it may be too high.", "ωB97M-V": 3.08, "PBE0-D3(BJ)": 2.85, "r²SCAN-D4": 2.69, "B2GP-PLYP-D3(BJ)": 3.31, "CCSD(T)": 3.29}, {"member": "e⁻ + Zr(NEt2)2 → Zr(NEt2)⁻ + NEt2", "note": "The methods disagree on the spin of Zr(NEt2)2: the triplet is lower in r²SCAN-D4, by up to 0.04 eV. The relaxed Zr(NEt2)2 is taken as the singlet in every method. In ωB97M-V, Zr(NEt2)2 is a mixture of spins (⟨S²⟩ is 0.55, against 0.00 for a pure singlet), and no energy is corrected for that. Its own record has more doubts.", "ωB97M-V": 3.34, "PBE0-D3(BJ)": 3.32, "r²SCAN-D4": 3.22, "B2GP-PLYP-D3(BJ)": 3.58}], "agreement": {"margin": 0.05, "all methods": {"on_each_member's_sign": {"agree": 2, "disagree": 0}, "on_each_pair's_order": {"agree": 1, "disagree": 0}}, "PBE0-D3(BJ) against ωB97M-V": {"on_each_member's_sign": {"agree": 2, "disagree": 0}, "on_each_pair's_order": {"agree": 1, "disagree": 0}, "mean_difference": -0.125, "mean_absolute_difference_as_percent_of_the_mean_size": 3.9, "mean_absolute_difference_in_changes_between_members_as_percent_of_their_mean_size": 80.8}, "r²SCAN-D4 against ωB97M-V": {"on_each_member's_sign": {"agree": 2, "disagree": 0}, "on_each_pair's_order": {"agree": 1, "disagree": 0}, "mean_difference": -0.255, "mean_absolute_difference_as_percent_of_the_mean_size": 7.9, "mean_absolute_difference_in_changes_between_members_as_percent_of_their_mean_size": 103.8}, "B2GP-PLYP-D3(BJ) against ωB97M-V": {"on_each_member's_sign": {"agree": 2, "disagree": 0}, "on_each_pair's_order": {"agree": 1, "disagree": 0}, "mean_difference": 0.235, "mean_absolute_difference_as_percent_of_the_mean_size": 7.3, "mean_absolute_difference_in_changes_between_members_as_percent_of_their_mean_size": 3.8}}}]}